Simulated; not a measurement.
{"formula": "Cs2SnS14", "space_group": "P2_1/c", "property": "band gap", "method": {"name": "HSE06, without phonons or spin–orbit coupling, but for the values that name the coupling", "program": "dft", "known_error": "In our tests on 150 semiconductors to which it gave 1 to 4 eV, HSE06 missed the measured gap by 0.3 eV on average, and was up to about 1 eV too narrow in ionic ones."}, "notes": ["The change that spin–orbit coupling makes to the gap is from HSE06 made self-consistent with it."], "values": {"band_gap_eV": 2.43, "gap_type": "direct", "valence_top_at": "Γ", "conduction_bottom_at": "Γ", "least_direct_gap_eV": 2.43, "band_gap_with_spin_orbit_eV": 2.43, "least_direct_gap_with_spin_orbit_eV": 2.43}, "measured": ["Measured: band gap 2.44 eV."], "structure": {"cell": {"a": 6.951, "b": 18.612, "c": 15.176, "beta": 107.34}, "sites": [["Cs", "4e", 0.0581, 0.1995, 0.4771], ["Cs", "4e", 0.2942, 0.5477, 0.6657], ["Sn", "4e", 0.3713, 0.675, 0.3294], ["S", "4e", 0.0042, 0.2189, 0.2273], ["S", "4e", 0.0107, 0.6713, 0.7609], ["S", "4e", 0.0363, 0.5242, 0.1936], ["S", "4e", 0.2061, 0.5492, 0.3242], ["S", "4e", 0.2131, 0.0384, 0.6357], ["S", "4e", 0.2593, 0.6425, 0.8693], ["S", "4e", 0.2562, 0.135, 0.0984], ["S", "4e", 0.2707, 0.0867, 0.9783], ["S", "4e", 0.3136, 0.6725, 0.4915], ["S", "4e", 0.3132, 0.5301, 0.0517], ["S", "4e", 0.3987, 0.1667, 0.9191], ["S", "4e", 0.4379, 0.6826, 0.1704], ["S", "4e", 0.4504, 0.0893, 0.3645], ["S", "4e", 0.4897, 0.6926, 0.8354]], "relaxed_in": "r²SCAN+rVV10", "starting_structure": "a calculated one from the Materials Project"}, "ground_state": {"method": "r²SCAN+rVV10", "program": "dft", "energy_above_hull_meV_per_atom": 0, "band_gap_eV": 1.78, "band_gap_with_spin_orbit_eV": 1.78, "magnetic_order": "none"}, "run_times": {"this_property": ["HSE06 single point with band energies, 2 runs (68 atoms, 3 k-points): 61 s (bands at 1 k-point) and 86 s (bands at 7 k-points) on 32 vCPUs (Intel Xeon).", "HSE06+SOC single point with band energies (68 atoms, 3 k-points, bands at 1 k-point): 5.4 min on 32 vCPUs (Intel Xeon).", "Together these used 4.2 vCPU-hours."]}}